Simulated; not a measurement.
{"formula": "ThNiPH", "space_group": "P4/nmm", "property": "electric field gradients and quadrupole couplings", "method": {"name": "r²SCAN", "program": "our DFT code", "known_error": "In our tests on 74 crystals, 83 quadrupole couplings of various elements lay typically 10% from the measured ones, and within 25% four times in five, though small ones can be far off."}, "notes": ["The gradients are for atoms at rest. Vzz is the tensor's principal value of largest size. A coupling is the size of eQVzz/h, for the isotope's tabulated quadrupole moment Q (Stone, IAEA, INDC(NDS)-0833, 2021).", "Spin–orbit coupling is left out, which can move the gradients at and beside Th. In our tests it moved some heavy elements' by next to nothing, and Bi's in Bi₂Se₃ by over half.", "The gradient at Ni is less sure than the known error says. In our repeats of gradients over 0.3 × 10²¹ V/m² that passed our other checks, our DFT code's and VASP's sizes differed by over a quarter at 17 of 48 sites of Ni and 12 of 44 of Ir, against 4% of all others.", "We haven't compared a gradient at Th with measurement, so the known error doesn't cover it.", "Our tests had no ²H."], "caution": "Some of these results are doubtful; see the notes after them.", "values": {"sites": {"Th": {"Vzz_1e21_V_per_m2": 13.0, "asymmetry": 0.0, "isotope": "229Th", "quadrupole_coupling_size_MHz": 978, "highest_NQR_line_MHz": 293}, "Ni": {"Vzz_1e21_V_per_m2": 2.3, "asymmetry": 0.0, "isotope": "61Ni", "quadrupole_coupling_size_MHz": 9.01, "highest_NQR_line_MHz": 4.51}, "P": {"Vzz_1e21_V_per_m2": 2.29, "asymmetry": 0.0}, "H": {"Vzz_1e21_V_per_m2": -0.02}}}, "structure": {"origin_choice": 2, "cell": {"a": 3.964, "c": 7.347}, "sites": [["Th", "2c", 0.25, 0.25, 0.3074], ["Ni", "2a", 0.75, 0.25, 0], ["P", "2c", 0.25, 0.25, 0.8331], ["H", "2b", 0.75, 0.25, 0.5]], "relaxed_in": "r²SCAN", "starting_structure": "a calculated one from the Alexandria database"}, "ground_state": {"method": "r²SCAN", "program": "our DFT code", "energy_above_hull_meV_per_atom": 0, "magnetic_order": "none"}, "notes_on_the_results": {"notes": ["At Th, Ni and P, a coarser mesh of k-points may change the gradient by up to a quarter, or by 0.04 × 10²¹ V/m² where it is small.", "At H the asymmetry comes out as 0.00, with Vzz along c, and 2H's coupling and highest NQR line as 0.0013 and 0.001 MHz. Only Vzz is given as a value, and it shows only that the gradient is near zero, since in a metal so small a one may be mostly the k-mesh's noise.", "The remaining notes are on the crystal's structure and ground state.", "The ground state's bands, in r²SCAN, touch or overlap only slightly, and that functional can close a real gap."]}, "run_times": {"this_property": ["Our DFT code, r²SCAN single point with electric field gradients (8 atoms, 3,388 k-points): 16 s on 16 vCPUs (Intel Xeon).", "Our DFT code, r²SCAN single point with electric field gradients (8 atoms, 1,536 k-points): 35 s on 4 vCPUs (Intel Xeon).", "Together these used 6.6 vCPU-minutes."]}}